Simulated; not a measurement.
{"formula": "VRhPd2", "space_group": "Pmmn", "property": "orbital make-up of the electronic states", "method": {"name": "r²SCAN, with Löwdin's projections of the states", "program": "our DFT code", "known_error": "In our tests on 61 crystals, our DFT code and VASP agreed within 0.05 eV on a centre and 1 point on a share nine times in ten, but another choice of orbitals often changes a share by 10 to 60% of itself, and typically moves a centre by 0.1 eV, or by 0.3 for an early metal's d and 0.7 for a metal's p."}, "notes": ["Our DFT code projects the states on free atoms' orbitals, made orthogonal by Löwdin's method, and our own script averages over energy, so counts and shares are approximate.", "A shell's centre is the mean energy of the middle 80% of its filled states, over all its element's atoms, and its marks are the means around their 10% and 90% points. Its count includes its share of the bonds, so a formally empty shell has one too.", "Energies are from the Fermi level, and states are counted down to −12 eV, or −17 for V 3d. A shell may have gaps between its marks, so its centre is a mean and needn't be a level. Weight in a distant band can pull a mark far out, and the centre too.", "Densities of states are of both spins, and are converged to about 5%, except beside narrow peaks and in dips. Those at the Fermi level are averaged over about 0.1 eV, so beside a steep edge they take in its tail.", "The rest of the states lies in shells that aren't named, such as most elements' outer s, or in no orbital, as between the atoms. Most metals' empty p shells aren't projected on, so their neighbours' counts and shares take in part of that weight.", "The remaining notes are on the crystal's structure and ground state.", "r²SCAN can give a metal moments that are too large, or that the real one lacks, and can choose the wrong order."], "values": {"filled_shells": {"V 3d": {"electrons_per_atom": 3.7, "centre_eV": -2.16, "lower_mark_eV": -4.9, "upper_mark_eV": -0.4}, "Rh 4d": {"electrons_per_atom": 8.3, "centre_eV": -2.74, "lower_mark_eV": -5.1, "upper_mark_eV": -0.6}, "Pd 4d": {"electrons_per_atom": 9.2, "centre_eV": -3.44, "lower_mark_eV": -5.3, "upper_mark_eV": -1.1}}, "states_at_the_fermi_level_per_eV_per_atom": 0.57, "mean_states_per_eV_per_atom_in_ranges_from_the_fermi_level": {"−1.5 to 0 eV": 1.11, "−0.3 to 0 eV": 0.92, "0 to 0.3 eV": 0.54, "0 to 1.5 eV": 1.1}, "shares_at_the_fermi_level_percent": {"V 3d": 35, "Rh 4d": 28, "Pd 4d": 26, "the rest": 12}, "states_at_the_fermi_level_per_eV_per_atom_of_its_element": {"V 3d": 0.78, "Rh 4d": 0.63, "Pd 4d": 0.29}}, "structure": {"origin_choice": 2, "cell": {"a": 4.312, "b": 5.403, "c": 4.827}, "sites": [["V", "2a", 0.25, 0.25, 0.1491], ["Rh", "2b", 0.25, 0.75, 0.149], ["Pd", "4e", 0.25, 0.5002, 0.6632]], "relaxed_in": "r²SCAN", "starting_structure": "a calculated one from the Alexandria database"}, "ground_state": {"method": "r²SCAN", "program": "our DFT code", "energy_above_hull_meV_per_atom": 60, "magnetic_order": "antiferromagnetic"}, "notes_on_the_results": {"notes": ["Within 1.5 eV of the Fermi level the density of states, per eV and atom and averaged over about 0.1 eV, is highest (1.50) at +1.45 eV. Within 1.5 eV of the Fermi level it is lowest (0.54) at +0.15 eV."]}, "run_times": {"this_property": ["Our DFT code, r²SCAN single point with density of states (16 atoms, 224 k-points, 1,260-point k-mesh for the density of states, spin-polarised): 2.9 min on 16 vCPUs (AMD EPYC)."]}}